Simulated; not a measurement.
{"formula": "ZnS", "space_group": "P3m1", "property": "large polarons", "method": {"name": "r²SCAN, by Fröhlich's model and Feynman's solution of it, from the band masses, the Born charges and the vibrations at Γ", "program": "dft", "known_error": "In our tests on six simple semiconductors and halides, the electrons' coupling lay within 20% of the value that follows from measurements in five (listed by Devreese, arXiv:cond-mat/0004497) and was half of it in CuCl (whose measured phonon we took from memory), and holes, edges of d or f bands and compounds of Pb, Bi or Po weren't tested."}, "notes": ["Masses are in electron masses, at the polar phonons' energy from each band edge, and α is the Fröhlich coupling. The model leaves out short-range forces, which can trap a carrier whatever its α.", "The remaining notes are on the crystal's structure and ground state.", "The gap in r²SCAN is typically 20 to 30% too narrow, by our tests."], "structure": {"cell": {"a": 3.809, "c": 43.622}, "sites": [["Zn", "1a", 0, 0, 0], ["Zn", "1a", 0, 0, 0.143], ["Zn", "1a", 0, 0, 0.2861], ["Zn", "1a", 0, 0, 0.5003], ["Zn", "1a", 0, 0, 0.7144], ["Zn", "1b", "1/3", "2/3", 0.0714], ["Zn", "1b", "1/3", "2/3", 0.2145], ["Zn", "1b", "1/3", "2/3", 0.3575], ["Zn", "1b", "1/3", "2/3", 0.6431], ["Zn", "1b", "1/3", "2/3", 0.8572], ["Zn", "1c", "2/3", "1/3", 0.4289], ["Zn", "1c", "2/3", "1/3", 0.5718], ["Zn", "1c", "2/3", "1/3", 0.7858], ["Zn", "1c", "2/3", "1/3", 0.9287], ["S", "1a", 0, 0, 0.0535], ["S", "1a", 0, 0, 0.1966], ["S", "1a", 0, 0, 0.3397], ["S", "1a", 0, 0, 0.5539], ["S", "1a", 0, 0, 0.7679], ["S", "1b", "1/3", "2/3", 0.125], ["S", "1b", "1/3", "2/3", 0.2681], ["S", "1b", "1/3", "2/3", 0.411], ["S", "1b", "1/3", "2/3", 0.6966], ["S", "1b", "1/3", "2/3", 0.9108], ["S", "1c", "2/3", "1/3", 0.4823], ["S", "1c", "2/3", "1/3", 0.6253], ["S", "1c", "2/3", "1/3", 0.8393], ["S", "1c", "2/3", "1/3", 0.9822]], "relaxed_in": "r²SCAN", "starting_structure": "a calculated one from the Materials Project"}, "values": {"electron_frohlich_coupling": 0.529, "electron_polaron_binding_meV": 23, "electron_polaron_mass_m_e": 0.22, "hole_frohlich_coupling": null, "hole_polaron_binding_meV": null, "hole_polaron_mass_m_e": null, "mean_longitudinal_polar_phonon_meV": 42}, "ground_state": {"method": "r²SCAN", "program": "dft", "energy_above_hull_meV_per_atom": 0, "magnetic_order": "none"}, "notes_on_the_results": {"notes": ["ε∞ is 5.41 and ε₀ is 8.48, and 1/ε∞ − 1/ε₀, as a mean over directions, is 0.0668. The longitudinal polar modes that screen most lie at about 42 meV.", "Electrons, at Γ: the conductivity mass is 0.20, and α uses ⟨√m⟩² = 0.20. Summed over the polar modes, α is 0.53, and with a mean phonon of 42 meV the length √(ħ/2mω) is 21.4 Å. The polaron is bound by 22.6 meV, and its mass is 0.22.", "Holes, at Γ: the conductivity mass is 1.3, and α uses ⟨√m⟩² = 0.99, over 3 bands. Summed over the polar modes, α is 1.19, and with a mean phonon of 42 meV the length √(ħ/2mω) is 9.5 Å. The polaron is bound by 51.2 meV, and its mass is 1.7. With the band's anisotropy, the coupling adds to the polaron's mass, to first order, as α = 1.40 would in a round band. By direction and band, the masses run from about 0.16 to 9.7 or more, so one mass stands for them only roughly. None of these numbers for the holes counts as a value, since in some directions their band turns back short of the energy at which its mass is fitted, so that the fitted masses jump from one direction to the next.", "Each band within 0.12 eV of an edge is calculated out to 0.4 Å⁻¹ from it, and interpolated smoothly between the calculated directions. The conductivity mass is from the carriers' mean squared speed in those bands, by Boltzmann's weights. Their kT is set to two fifths of the phonons' energy, so that a parabolic band's current would be carried at that energy.", "For the coupling and the range of masses, a band is taken as a parabola in each direction, which understates α and the polaron's mass where it flattens further out. Where it doesn't reach the phonons' energy, the parabola is fitted where it comes nearest to that, and is rough. In the coupling, a split-off band counts by its Boltzmann factor at 300 K, or is left out if it's over 0.04 eV away and flat in some direction. A polaron's mass is the conductivity mass times the factor that Feynman's whole solution gives for the ellipsoid that best fits its band."]}, "run_times": {"this_property": ["r²SCAN DFPT Γ-point phonons, permittivity and Born charges with their ground state (28 atoms, 49 k-points, further k-points of its own for the field's response): 1.7 min on 16 vCPUs (AMD EPYC).", "r²SCAN single point with band energies (28 atoms, 36 k-points, bands at 56 k-points): 47 s on 16 vCPUs (Intel Xeon).", "Together these used 40 vCPU-minutes."]}}